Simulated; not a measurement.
{"formula": "Mg4Pd5Al", "space_group": "P4/mmm", "property": "optical response and colour of a metal", "method": {"name": "r²SCAN", "program": "dft", "known_error": "In our tests on 21 metals, its reflectance near 633 nm missed the measured one by 4 percentage points in the median, but by 19 to 28 in copper, TiN and AuAl₂, and in an earlier test by 38 in VN."}, "notes": ["The spectrum is that of independent particles, without local fields or spin–orbit coupling. The free electrons' damping isn't calculated, but taken as 0.1 eV. The transitions between bands are smeared by 0.1 eV, and their lifetimes, which would smooth peaks and dips, are left out.", "A reflectance is a flat surface's at normal incidence, and the colour is that of its mirror reflection in daylight. They and ε are means over polarisations. The film is free-standing and has that mean ε, and the sunlight is AM1.5G. The sphere is far smaller than the wavelength, and a value for a range is a mean over photon energy.", "The lowest plasmon is taken as the first energy at which ε₁ rises through zero with an ε₂ under 2, or under 5 if that zero is sharp. The strongest peak of energy loss can lie far higher. Over 8 eV ε₁ often grazes zero, so the plasmon can be many eV wide, and another zero could have counted. Its energy hasn't been tested against measurement."], "structure": {"cell": {"a": 3.042, "c": 16.66}, "sites": [["Mg", "2g", 0, 0, 0.102], ["Mg", "2g", 0, 0, 0.3049], ["Pd", "1c", 0.5, 0.5, 0], ["Pd", "2h", 0.5, 0.5, 0.2039], ["Pd", "2h", 0.5, 0.5, 0.4115], ["Al", "1b", 0, 0, 0.5]], "relaxed_in": "r²SCAN", "starting_structure": "a calculated one from the Alexandria database"}, "values": {"unscreened_plasma_energy_of_free_electrons_eV": 6.35, "least_unscreened_plasma_energy_over_polarisations_eV": 6.18, "polarisation_of_plasmon_and_onset": "none, as they are those of the mean ε", "lowest_plasmon_eV": 14.81, "interband_onset_eV": null, "reflectance_percent": {"450 nm": 46, "550 nm": 61, "633 nm": 71, "650 nm": 73}, "permittivity_at_633_nm": {"ε1": -9.6, "ε2": 7.5}, "interband_ε2": {"0.5 eV": 81, "0.75 eV": 33, "1 eV": 20, "1.25 eV": 11, "1.5 eV": 8.2, "2 eV": 7.0, "3 eV": 7.1, "5 eV": 4.7}, "plasmonic_quality_−ε1/ε2_at_633_nm": 1.3, "colour_CIELAB": {"L*": 83, "a*": 2, "b*": 14, "C*": 14}, "sunlight_absorbed_by_an_opaque_piece_percent": 26, "daylight_through_a_10_nm_film_percent": 45, "width_of_hyperbolic_range_eV": 0.0, "absorption_of_a_small_sphere_in_water_um2_per_um3": {"400 to 700 nm": 32, "700 to 1350 nm": 3.3}, "mean_interband_ε2_from_800_to_2500_nm": 25}, "ground_state": {"method": "r²SCAN", "program": "dft", "energy_above_hull_meV_per_atom": 2, "magnetic_order": "none"}, "notes_on_the_results": {"notes": ["The free electrons' plasma energy is 6.35 eV (6.2 across c and 6.7 along c). The mean ε₁ first rises through zero at 6.72 eV, but with an ε₂ of 2.7 that is too damped to count as a plasmon. With such a loss a zero counts only if its width is under a fifth of its energy, and this one's width is more than that energy. The lowest zero that is sharp, or has little loss, is the plasmon at 14.81 eV.", "The mean ε₂ of the transitions between bands is already over 1 at 0.3 eV, the lowest energy that is looked at, so no onset is given. A clear window, in which it stays under 1 just above the plasmon, is looked for only where the plasmon lies under 5 eV.", "At 633 nm, by axis, ε is −8.4 + 8.7i across c and −12 + 5.1i along c. Depending on the polarisation, it reflects 65% across c and 82% along c, a contrast of 16 points by the unrounded values.", "The absorption of a small sphere of it in water has no strong, clear peak between 0.5 and 5 eV, but rises to 92 μm² per μm³ by 5 eV. The sphere's plasmon needs ε₁ near −3.5 and a small ε₂.", "From 6.58 eV to 6.95 eV, ε₁ is negative for one polarisation and positive for another. But to count as hyperbolic it has to be larger in size than ε₂ in both, and no such range is 0.05 eV wide. Within that stretch it comes nearest at 6.80 eV, where ε is 0.19 + 2.7i across c and −0.17 + 2.5i along c."]}, "run_times": {"this_property": ["r²SCAN single point with independent-particle optics (10 atoms, 392 k-points, 142 bands, k·p interpolation between the k-points): 71 s on 4 vCPUs (AMD EPYC)."]}}